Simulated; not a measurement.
{"material": "amorphous SiO₂/largely crystalline HfO₂ with an oxide layer of 50% Gd and 50% P", "family": "dipole layers between amorphous silica and largely crystalline hafnia", "design": {"dopant": "P", "codopant": "Gd", "share": 50}, "added_cations_1e14_per_cm2": {"Gd": 3.63, "P": 3.63}, "method": "Learned potentials made this structure. NEP89 quenched the two films, and PET-MAD relaxed them, and then, with every mass set to 25 u, melted the middle of the stack at 5000 K, held it at 3200 K for 4.5 ps, cooled it to 1400 K in 9 ps and then to 100 K, and relaxed it. r²SCAN in VASP at 420 eV (PAW, Γ point, dipole correction) then relaxed it for up to 12 steps, towards 0.12 eV/Å. Atoms tagged 0 stayed where the potentials put them, and those tagged 2 moved as one body. A threshold shift is the vacuum step of a blank, which is the same stack with a layer of HfO₂, less this stack's. The learned potential is poor for open 4f shells, so it melted Y in place of Gd, and only the DFT relaxation tells the two apart. There Gd is trivalent, with its 4f electrons held in the core, so their levels are left out of the gap. In trials with P alone, no chain of bonds joined the silica to the hafnia in 3 of 16 cells. The shift of such a cell is that of two separate faces with the oxide between them, and not of a bonded gate stack. Our DFT code has no PAW file of Eu, Gd or Yb with 4f in the core, so VASP calculated these cells. The undoped ones are our DFT code's.", "check_against_measurements": "This method missed its check: for six elements, differences between mean shifts were 0.32 V off, where 0.25 was allowed and predicting no change gives 0.44. That supports a large change's direction, and not its size. The other quantities are unchecked. Measured with Gd alone, in other stacks: about −0.35 V from a cap of unknown dose, though +0.11 V without the gate's silicon overlayer (Caraveo-Frescas et al., Applied Physics Letters, 2012). No measured shift was compared for P.", "limits": "There is no silicon channel, gate metal or fixed charge, and the layer was put at the interface by hand. The potentials have no explicit long-range electrostatics. PET-MAD's energies favour large dipoles more than r²SCAN's do, so it probably exaggerates differences between layers. The slab's free faces can set its gap. The melt's height is fixed by an assumed volume for each oxide, which the added thickness mostly repeats.", "note": "This is one small glass. Its step scatters from glass to glass by 0.6 to 1.2 V, depending on the layer, so only the mean of many is a prediction. A state's shares are of its weight inside VASP's PAW spheres, and another division would give other shares.", "zero_of_the_shifts": "The blank only adds HfO₂ to HfO₂, which should shift nothing, yet its vacuum step lies 0.26 ± 0.05 V from that of the stack with no layer, for an unknown cause. So the zero of these shifts is unsure by about that much, and those from the blank were mostly more negative than the measured ones.", "threshold_shift_of_all_cells_V": {"mean": -0.364, "standard_error": 0.089, "cells": 127, "mean_from_the_stack_with_no_layer": -0.092}, "r2SCAN": {"vacuum_step_hafnia_less_silica_eV": 0.331, "slab_gap_eV": 3.768, "highest_filled_state_shares": {"O": 0.95, "Si": 0.0, "Hf": 0.05, "Gd": 0.0, "P": 0.0}, "lowest_empty_state_shares": {"O": 0.46, "Si": 0.29, "Hf": 0.07, "Gd": 0.18, "P": 0.0}, "threshold_shift_V": -1.127, "largest_force_left_eV_per_angstrom": 0.718, "dopants": {"Gd": {"effective_coordination_number": 5.04, "oxygen_bond_angstrom": 2.283, "share_of_its_oxygens_on_Si": 0.16, "share_of_its_oxygens_on_Hf": 0.58}, "P": {"effective_coordination_number": 3.96, "oxygen_bond_angstrom": 1.536, "share_of_its_oxygens_on_Si": 0.06, "share_of_its_oxygens_on_Hf": 0.56}}, "Si_O_Si_bridges": 45, "oxygens_on_one_Si": 6, "O_O_bonds": 0}, "structure_from_the_learned_potentials": {"cell_angstrom": [10.5, 10.5, 30.0], "elements": "O Si O O Si O O O Si O O O Si Si O O Si O O Si Si Si O O O O O O O Si Si O O Si O Si Si O Si O O O O O O O Si O O Si O Si O Si O Si O O O Si O O O Si O O Si Si O O O O O O Hf O O Hf O Hf O Hf O O Hf O O O O O O Hf O O Hf Hf O O Hf O Hf O O O O O O Hf Hf Hf O Hf O Hf Hf O Hf O O O O Hf O O O Hf Hf O O Hf O O O Hf O O Hf O O O Hf O O O O O O O O O Gd O P O O O O Gd P P O P O O Gd O O Gd", "tags": "111010011110011110000000011011011100110100001000111110100110100100001011222122221211212122112121111122112111112221121122112212211222121112221221111111111111111111111111", "positions_angstrom": [[8.935, 6.754, 14.796], [10.068, 7.877, 14.783], [5.982, 6.188, 9.236], [5.727, 4.44, 7.476], [3.776, 8.18, 11.815], [9.86, 3.636, 6.076], [4.069, 10.345, 7.814], [7.73, 7.874, 10.764], [0.687, 1.722, 12.068], [6.831, 3.869, 9.845], [6.988, 1.021, 17.328], [3.89, 1.062, 5.472], [5.192, 7.603, 6.26], [6.087, 1.07, 11.073], [0.834, 4.766, 10.093], [3.126, 5.892, 9.365], [1.513, 6.114, 9.47], [2.062, 2.992, 5.824], [9.553, 6.292, 6.234], [6.739, 4.906, 8.633], [4.602, 10.347, 6.269], [10.162, 10.208, 6.702], [0.714, 2.523, 8.012], [4.682, 3.587, 5.388], [3.867, 2.398, 7.73], [9.092, 9.763, 10.624], [2.255, 1.388, 12.477], [0.279, 1.008, 5.904], [8.894, 2.287, 9.307], [8.519, 8.661, 9.519], [3.622, 2.554, 6.111], [1.0, 7.319, 10.507], [4.734, 1.32, 12.007], [7.867, 9.273, 11.663], [6.201, 0.14, 6.437], [4.479, 6.776, 9.104], [1.044, 7.163, 12.166], [0.529, 1.451, 10.483], [4.22, 1.172, 8.756], [3.125, 1.142, 9.942], [7.399, 4.626, 5.5], [4.439, 8.884, 5.562], [8.222, 4.952, 7.947], [5.248, 6.187, 5.465], [5.646, 1.297, 9.521], [1.017, 6.368, 7.941], [5.783, 4.693, 5.883], [9.318, 7.638, 8.569], [8.147, 9.498, 13.199], [0.069, 4.497, 11.504], [3.059, 9.607, 11.542], [3.306, 0.677, 11.472], [0.534, 7.388, 16.06], [8.778, 4.847, 6.4], [6.473, 10.05, 11.32], [7.301, 9.563, 6.939], [8.658, 9.953, 6.161], [0.715, 3.303, 12.352], [0.296, 5.759, 12.47], [10.303, 7.266, 7.325], [7.33, 2.023, 11.48], [10.142, 0.188, 8.256], [4.367, 7.405, 7.63], [8.073, 3.064, 10.46], [7.586, 9.566, 8.542], [0.325, 8.695, 6.671], [10.347, 1.604, 9.023], [0.586, 2.57, 6.396], [9.024, 4.095, 11.257], [6.732, 8.081, 6.537], [0.381, 8.093, 13.331], [4.454, 7.778, 10.412], [8.907, 9.34, 22.598], [5.408, 6.617, 22.797], [1.908, 8.091, 24.183], [6.614, 5.98, 16.431], [3.649, 1.696, 24.607], [0.154, 0.255, 23.077], [5.401, 4.088, 22.6], [0.154, 5.504, 23.084], [5.074, 9.972, 18.713], [5.41, 8.091, 24.187], [2.014, 10.328, 18.95], [5.117, 4.689, 18.694], [7.155, 0.253, 23.084], [3.759, 10.474, 20.984], [7.153, 1.693, 24.612], [7.82, 8.681, 17.938], [0.158, 9.386, 24.55], [1.905, 6.617, 22.795], [8.817, 4.317, 19.103], [1.729, 4.106, 20.427], [1.904, 1.367, 22.791], [5.422, 7.354, 19.37], [8.902, 2.84, 24.188], [1.547, 8.945, 20.432], [3.315, 7.927, 20.643], [0.366, 0.087, 20.955], [5.237, 4.623, 16.728], [8.858, 1.758, 19.04], [1.902, 2.839, 24.184], [7.161, 9.387, 24.56], [2.218, 2.28, 19.787], [9.682, 9.364, 15.381], [3.657, 6.947, 24.607], [2.092, 5.039, 18.749], [0.7, 2.321, 17.54], [5.224, 8.976, 20.509], [10.339, 8.182, 17.95], [5.71, 4.058, 20.49], [0.154, 1.692, 24.608], [3.655, 5.504, 23.082], [8.906, 6.618, 22.796], [0.47, 1.176, 19.264], [3.786, 0.959, 19.323], [8.904, 1.37, 22.795], [8.931, 0.406, 14.41], [0.191, 5.427, 20.943], [3.66, 9.389, 24.558], [0.159, 6.945, 24.611], [3.736, 4.376, 15.378], [9.048, 6.202, 20.16], [5.413, 9.338, 22.602], [5.405, 1.366, 22.798], [7.206, 5.615, 20.908], [8.908, 8.091, 24.185], [7.154, 5.502, 23.085], [5.032, 2.321, 19.907], [4.05, 6.437, 17.186], [3.654, 0.253, 23.081], [7.145, 4.135, 24.561], [1.911, 9.338, 22.597], [5.083, 2.204, 16.199], [5.402, 2.841, 24.186], [7.018, 10.049, 20.617], [3.654, 5.072, 20.877], [3.503, 6.447, 19.206], [8.896, 4.09, 22.603], [7.159, 6.943, 24.612], [1.902, 4.088, 22.601], [7.816, 10.399, 18.829], [0.147, 4.135, 24.558], [3.65, 4.138, 24.558], [9.675, 2.003, 15.577], [7.112, 1.368, 14.869], [10.132, 0.965, 12.968], [2.663, 7.114, 12.355], [7.516, 2.928, 20.713], [3.162, 7.931, 14.994], [10.171, 7.981, 20.073], [3.56, 2.078, 14.528], [9.871, 10.127, 18.364], [0.444, 2.712, 16.091], [7.121, 3.427, 16.417], [4.748, 8.442, 13.104], [9.268, 6.499, 18.136], [5.442, 8.952, 15.44], [2.346, 6.076, 15.965], [4.217, 8.938, 14.548], [6.629, 1.96, 16.202], [3.687, 10.376, 14.411], [8.813, 3.028, 19.933], [0.286, 4.255, 15.978], [1.727, 7.719, 18.585], [8.727, 5.301, 16.361], [1.64, 2.243, 15.251], [10.271, 2.874, 20.516], [5.924, 7.921, 17.264]]}, "structure_after_r2SCAN": {"cell_angstrom": [10.5, 10.5, 30.0], "elements": "O Si O O Si O O O Si O O O Si Si O O Si O O Si Si Si O O O O O O O Si Si O O Si O Si Si O Si O O O O O O O Si O O Si O Si O Si O Si O O O Si O O O Si O O Si Si O O O O O O Hf O O Hf O Hf O Hf O O Hf O O O O O O Hf O O Hf Hf O O Hf O Hf O O O O O O Hf Hf Hf O Hf O Hf Hf O Hf O O O O Hf O O O Hf Hf O O Hf O O O Hf O O Hf O O O Hf O O O O O O O O O Gd O P O O O O Gd P P O P O O Gd O O Gd", "tags": "111010011110011110000000011011011100110100001000111110100110100100001011222122221211212122112121111122112111112221121122112212211222121112221221111111111111111111111111", "positions_angstrom": [[9.262, 6.52, 14.666], [10.377, 7.665, 14.697], [5.995, 6.198, 9.211], [5.727, 4.44, 7.476], [3.928, 8.119, 11.829], [9.86, 3.636, 6.076], [4.069, 10.345, 7.814], [7.752, 7.861, 10.77], [0.737, 1.643, 12.055], [6.821, 3.861, 9.833], [7.833, 0.462, 16.908], [3.89, 1.062, 5.472], [5.192, 7.603, 6.26], [6.148, 1.051, 11.083], [0.891, 4.692, 10.046], [3.167, 5.838, 9.333], [1.555, 6.054, 9.438], [2.062, 2.992, 5.824], [9.553, 6.292, 6.234], [6.739, 4.906, 8.633], [4.602, 10.347, 6.269], [10.162, 10.208, 6.702], [0.714, 2.523, 8.012], [4.682, 3.587, 5.388], [3.867, 2.398, 7.73], [9.134, 9.742, 10.612], [2.296, 1.326, 12.417], [0.279, 1.008, 5.904], [8.897, 2.299, 9.284], [8.516, 8.656, 9.524], [3.622, 2.554, 6.111], [1.102, 7.273, 10.46], [4.79, 1.292, 12.022], [7.961, 9.232, 11.703], [6.201, 0.14, 6.437], [4.479, 6.776, 9.104], [1.204, 7.084, 12.102], [0.538, 1.43, 10.461], [4.22, 1.172, 8.756], [3.142, 1.096, 9.942], [7.399, 4.626, 5.5], [4.439, 8.884, 5.562], [8.222, 4.952, 7.947], [5.248, 6.187, 5.465], [5.65, 1.257, 9.536], [1.017, 6.368, 7.941], [5.783, 4.693, 5.883], [9.318, 7.638, 8.569], [8.33, 9.342, 13.228], [0.114, 4.442, 11.462], [3.227, 9.561, 11.608], [3.366, 0.632, 11.466], [0.901, 7.028, 15.85], [8.778, 4.847, 6.4], [6.58, 10.06, 11.404], [7.301, 9.563, 6.939], [8.658, 9.953, 6.161], [0.654, 3.22, 12.346], [0.441, 5.695, 12.402], [10.303, 7.266, 7.325], [7.361, 2.047, 11.47], [10.142, 0.188, 8.256], [4.367, 7.405, 7.63], [8.084, 3.083, 10.443], [7.586, 9.566, 8.542], [0.325, 8.695, 6.671], [10.347, 1.604, 9.023], [0.586, 2.57, 6.396], [9.046, 4.141, 11.191], [6.732, 8.081, 6.537], [0.581, 8.037, 13.237], [4.501, 7.793, 10.365], [9.833, 8.619, 22.346], [6.334, 5.896, 22.546], [2.835, 7.37, 23.931], [7.166, 5.488, 16.091], [4.576, 0.974, 24.355], [1.08, -0.466, 22.825], [6.327, 3.366, 22.349], [1.081, 4.782, 22.832], [6.106, 9.461, 18.465], [6.336, 7.369, 23.936], [2.908, 9.736, 18.679], [6.053, 4.209, 18.598], [8.082, -0.468, 22.832], [4.719, 9.92, 20.707], [8.08, 0.972, 24.36], [8.641, 8.198, 17.722], [1.084, 8.665, 24.298], [2.832, 5.895, 22.543], [9.726, 3.651, 19.028], [2.639, 3.494, 20.198], [2.83, 0.646, 22.539], [6.442, 6.847, 19.182], [9.828, 2.118, 23.936], [2.339, 8.258, 20.04], [4.169, 7.36, 20.252], [1.293, -0.605, 20.687], [5.825, 4.202, 16.613], [9.692, 1.15, 18.869], [2.828, 2.118, 23.932], [8.087, 8.665, 24.308], [3.122, 1.701, 19.475], [10.015, 9.134, 15.321], [4.583, 6.226, 24.355], [3.043, 4.589, 18.593], [1.393, 1.793, 17.377], [6.142, 8.452, 20.284], [10.757, 7.646, 17.781], [6.658, 3.329, 20.298], [1.08, 0.971, 24.356], [4.582, 4.782, 22.83], [9.833, 5.896, 22.544], [1.342, 0.544, 19.039], [4.664, 0.37, 19.019], [9.831, 0.649, 22.543], [9.202, 0.189, 14.448], [1.11, 4.762, 20.697], [4.586, 8.668, 24.307], [1.085, 6.223, 24.36], [4.285, 3.877, 15.393], [9.891, 5.514, 19.993], [6.339, 8.616, 22.35], [6.332, 0.645, 22.546], [8.067, 4.897, 20.704], [9.835, 7.369, 23.933], [8.081, 4.781, 22.834], [6.003, 1.685, 19.509], [4.841, 5.998, 17.152], [4.581, -0.468, 22.829], [8.071, 3.414, 24.31], [2.838, 8.617, 22.346], [5.587, 1.629, 16.369], [6.328, 2.12, 23.935], [7.923, 9.478, 20.424], [4.583, 4.344, 20.705], [4.673, 5.748, 19.16], [9.822, 3.368, 22.352], [8.085, 6.222, 24.361], [2.828, 3.367, 22.349], [8.533, 9.939, 18.596], [1.073, 3.414, 24.306], [4.577, 3.417, 24.307], [10.126, 1.79, 15.564], [7.379, 1.209, 14.64], [10.227, 0.813, 12.933], [2.814, 7.034, 12.294], [8.413, 2.221, 20.595], [3.673, 7.574, 15.099], [10.896, 7.32, 19.861], [4.073, 1.779, 14.509], [10.639, 9.588, 18.213], [0.986, 2.35, 16.017], [7.606, 2.97, 16.429], [4.985, 8.24, 13.049], [9.799, 5.859, 17.98], [5.942, 8.641, 15.294], [2.79, 5.794, 16.335], [4.612, 8.636, 14.575], [7.11, 1.536, 16.121], [4.039, 10.057, 14.519], [9.716, 2.36, 19.827], [0.928, 3.903, 16.061], [2.231, 7.215, 18.168], [9.284, 4.859, 16.074], [2.059, 1.927, 15.026], [11.192, 2.164, 20.343], [6.705, 7.487, 16.966]]}, "run_times": ["melt and quench of 2 cells with the learned potential PET-MAD, 64 runs (168 atoms): 2,026 to 5,715 s each on 4 vCPUs (AMD EPYC, Intel Xeon).", "r²SCAN relaxation in VASP, 127 runs (168 atoms): 1,042 to 12,945 s each on 16 vCPUs (AMD EPYC, Intel Xeon).", "HSE06 single point in VASP, 4 runs (168 atoms): 2,112 to 3,821 s each on 16 vCPUs (AMD EPYC)."]}